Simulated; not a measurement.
{"formula": "HfZrBi", "space_group": "Pnma", "property": "orbital make-up of the electronic states", "method": {"name": "r²SCAN, with Löwdin's projections of the states", "program": "our DFT code", "known_error": "In our tests on 61 crystals, our DFT code and VASP agreed within 0.05 eV on a centre and 1 point on a share nine times in ten, but another choice of orbitals often changes a share by 10 to 60% of itself, and typically moves a centre by 0.1 eV, or by 0.3 for an early metal's d and 0.7 for a metal's p."}, "notes": ["Our DFT code projects the states on free atoms' orbitals, made orthogonal by Löwdin's method, and our own script averages over energy, so counts and shares are approximate.", "A shell's centre is the mean energy of the middle 80% of its filled states, over all its element's atoms, and its marks are the means around their 10% and 90% points. Its count includes its share of the bonds, so a formally empty shell has one too.", "Energies are from the Fermi level, and states are counted down to −17 eV. A shell may have gaps between its marks, so its centre is a mean and needn't be a level. Weight in a distant band can pull a mark far out, and the centre too.", "Densities of states are of both spins, and are converged to about 5%, except beside narrow peaks and in dips. Those at the Fermi level are averaged over about 0.1 eV, so beside a steep edge they take in its tail.", "The rest of the states lies in shells that aren't named, such as most elements' outer s, or in no orbital, as between the atoms. Most metals' empty p shells aren't projected on, so their neighbours' counts and shares take in part of that weight.", "These states are calculated without spin–orbit coupling, which would split Bi 6p and Hf 5d."], "values": {"filled_shells": {"Hf 5d": {"electrons_per_atom": 3.2, "centre_eV": -1.58, "lower_mark_eV": -5.3, "upper_mark_eV": -0.3}, "Zr 4d": {"electrons_per_atom": 3.2, "centre_eV": -1.58, "lower_mark_eV": -4.9, "upper_mark_eV": -0.3}, "Bi 6s": {"electrons_per_atom": 1.5, "centre_eV": -11.79, "lower_mark_eV": -12.3, "upper_mark_eV": -9.9}, "Bi 6p": {"electrons_per_atom": 3.6, "centre_eV": -3.57, "lower_mark_eV": -5.2, "upper_mark_eV": -1.7}}, "states_at_the_fermi_level_per_eV_per_atom": 0.57, "mean_states_per_eV_per_atom_in_ranges_from_the_fermi_level": {"−1.5 to 0 eV": 1.02, "−0.3 to 0 eV": 0.84, "0 to 0.3 eV": 0.46, "0 to 1.5 eV": 0.53}, "shares_at_the_fermi_level_percent": {"Hf 5d": 45, "Zr 4d": 43, "Bi 6p": 5, "Bi 6s": 1, "the rest": 6}, "states_at_the_fermi_level_per_eV_per_atom_of_its_element": {"Hf 5d": 0.76, "Zr 4d": 0.74, "Bi 6s": 0.01, "Bi 6p": 0.085}}, "structure": {"cell": {"a": 7.501, "b": 3.961, "c": 9.494}, "sites": [["Hf", "4c", 0.122, 0.25, 0.0744], ["Zr", "4c", 0.0814, 0.25, 0.7032], ["Bi", "4c", 0.2088, 0.25, 0.3857]], "relaxed_in": "r²SCAN", "starting_structure": "a calculated one from the Alexandria database"}, "ground_state": {"method": "r²SCAN", "program": "our DFT code", "energy_above_hull_meV_per_atom": 30, "magnetic_order": "none"}, "notes_on_the_results": {"notes": ["Within 1.5 eV of the Fermi level the density of states, per eV and atom and averaged over about 0.1 eV, is highest (1.39) at −0.60 eV. It stays above half of that from −1.58 to −0.08 eV, which reaches beyond those 1.5 eV. Within 1.5 eV of the Fermi level it is lowest (0.32) at +0.80 eV."]}, "run_times": {"this_property": ["Our DFT code, r²SCAN single point with density of states (12 atoms, 180 k-points, 1,071-point k-mesh for the density of states): 1.9 min on 16 vCPUs (Intel Xeon)."]}}